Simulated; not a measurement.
{"material": "amorphous SiO₂/largely crystalline HfO₂ with an oxide layer of 50% Hg and 50% Zr", "family": "dipole layers between amorphous silica and largely crystalline hafnia", "design": {"dopant": "Zr", "codopant": "Hg", "share": 50}, "added_cations_1e14_per_cm2": {"Hg": 3.63, "Zr": 3.63}, "method": "Learned potentials made this structure. NEP89 quenched the two films, and PET-MAD relaxed them, and then, with every mass set to 25 u, melted the middle of the stack at 5000 K, held it at 3200 K for 4.5 ps, cooled it to 1400 K in 9 ps and then to 100 K, and relaxed it. r²SCAN at 500 eV (PAW, Γ point, dipole correction) then relaxed it for up to 12 steps, towards 0.12 eV/Å. Atoms tagged 0 stayed where the potentials put them, and those tagged 2 moved as one body. The undoped stacks' and crystalline oxides' values were calculated beforehand in the DFT code, with the same PAW files. A threshold shift is the vacuum step of a blank, which is the same stack with a layer of HfO₂, less this stack's.", "check_against_measurements": "This method missed its check: for six elements, differences between mean shifts were 0.32 V off, where 0.25 was allowed and predicting no change gives 0.44. That supports a large change's direction, and not its size. The other quantities are unchecked. No measured shift was compared for Hg. No measured shift was compared for Zr.", "limits": "There is no silicon channel, gate metal or fixed charge, and the layer was put at the interface by hand. The potentials have no explicit long-range electrostatics. PET-MAD's energies favour large dipoles more than r²SCAN's do, so it probably exaggerates differences between layers. The slab's free faces can set its gap. The melt's height is fixed by an assumed volume for each oxide, which the added thickness mostly repeats.", "note": "This is one small glass. Its step scatters from glass to glass by 0.6 to 1.2 V, depending on the layer, so only the mean of many is a prediction. A state's shares are as the DFT code divides it among the atoms, and another division would give other shares.", "zero_of_the_shifts": "The blank only adds HfO₂ to HfO₂, which should shift nothing, yet its vacuum step lies 0.26 ± 0.05 V from that of the stack with no layer, for an unknown cause. So the zero of these shifts is unsure by about that much, and those from the blank were mostly more negative than the measured ones.", "left_out_of_the_mean_because": "the gap was under 0.2 eV", "r2SCAN": {"vacuum_step_hafnia_less_silica_eV": -1.754, "slab_gap_eV": 0.029, "highest_filled_state_shares": {"O": 0.82, "Si": 0.02, "Hf": 0.01, "Zr": 0.0, "Hg": 0.14}, "lowest_empty_state_shares": {"O": 0.9, "Si": 0.01, "Hf": 0.04, "Zr": 0.0, "Hg": 0.05}, "threshold_shift_V": 0.339, "largest_force_left_eV_per_angstrom": 0.86, "dopants": {"Hg": {"effective_coordination_number": 1.96, "oxygen_bond_angstrom": 2.145, "share_of_its_oxygens_on_Si": 0.57, "share_of_its_oxygens_on_Hf": 0.29}, "Zr": {"effective_coordination_number": 5.43, "oxygen_bond_angstrom": 2.091, "share_of_its_oxygens_on_Si": 0.53, "share_of_its_oxygens_on_Hf": 0.47}}, "Si_O_Si_bridges": 41, "oxygens_on_one_Si": 14, "O_O_bonds": 0}, "structure_from_the_learned_potentials": {"cell_angstrom": [10.5, 10.5, 29.0], "elements": "O O O O O Si Si O Si Si Si O Si Si O O O Si O Si Si O O Si Si Si O O O O O Si O O O O O O O O Si O O O Si O O O O O O O O Si O O O Si Si O Si Si Si O Si O Si O O O O O Hf O O O Hf O Hf O O O O O O O Hf O O O Hf Hf O O O O Hf O O O O O O Hf Hf O Hf O Hf O O Hf O O Hf Hf O O Hf O Hf O Hf O Hf O Hf O O Hf O Hf O O Hf O O O O O O O Hf Hf O O O O O Zr Hg Hg O O Zr Hg Hg O O O O Zr O Zr", "tags": "10101100000011110010110100110001001100111010000101011100101101001011011021122222121211221221222121211111111222211122211221121112221212122121121111111111111111111111", "positions_angstrom": [[1.22, 7.801, 11.35], [6.463, 9.793, 5.336], [0.072, 9.879, 16.121], [7.145, 3.904, 5.717], [3.998, 7.954, 10.813], [9.347, 0.684, 9.099], [5.062, 9.721, 6.174], [4.737, 3.018, 6.26], [2.286, 0.317, 6.254], [1.471, 7.931, 7.523], [6.609, 5.971, 8.609], [3.157, 4.156, 7.99], [2.785, 5.439, 16.379], [1.571, 10.017, 15.481], [1.324, 8.466, 9.072], [2.163, 8.561, 15.05], [5.326, 6.929, 8.234], [5.747, 4.28, 6.452], [3.662, 5.128, 17.735], [3.699, 2.698, 7.45], [0.69, 9.09, 10.455], [2.839, 6.101, 12.376], [3.79, 0.089, 5.618], [2.648, 7.01, 11.044], [8.681, 3.822, 6.285], [6.807, 9.943, 8.603], [9.832, 9.805, 9.83], [5.519, 2.279, 11.238], [4.597, 8.189, 6.064], [6.177, 4.528, 8.002], [0.676, 4.201, 8.629], [4.53, 1.466, 10.219], [8.748, 3.639, 7.905], [8.982, 10.395, 5.397], [3.752, 6.612, 15.797], [6.62, 5.907, 10.202], [1.889, 9.407, 6.965], [8.011, 6.479, 7.888], [9.859, 2.057, 9.773], [7.692, 0.698, 9.141], [2.143, 4.546, 9.257], [4.516, 2.015, 8.669], [0.93, 2.182, 12.348], [9.978, 0.842, 7.613], [9.97, 1.032, 5.997], [5.452, 10.163, 7.713], [8.366, 7.775, 5.574], [2.258, 3.799, 10.705], [2.732, 6.909, 7.27], [0.943, 10.199, 11.645], [0.962, 0.732, 5.389], [9.62, 0.523, 13.574], [3.037, 1.45, 10.854], [0.555, 0.679, 12.88], [9.45, 2.54, 5.638], [2.49, 1.681, 7.127], [6.157, 8.987, 12.155], [7.912, 9.303, 5.915], [5.339, 8.923, 10.772], [6.525, 8.748, 9.667], [9.066, 6.73, 6.629], [3.694, 8.059, 15.124], [4.341, 6.862, 6.925], [4.889, 5.607, 6.02], [2.413, 2.602, 11.794], [9.337, 5.275, 5.947], [9.74, 3.618, 9.221], [3.324, 2.881, 13.115], [0.046, 7.358, 6.959], [2.443, 6.067, 9.721], [9.193, 4.446, 10.462], [7.828, 9.237, 7.549], [9.552, 9.473, 22.124], [2.822, 4.25, 15.335], [4.474, 0.521, 13.659], [0.165, 0.723, 21.845], [6.883, 7.722, 23.215], [5.732, 2.473, 23.654], [4.293, 2.471, 22.135], [2.924, 9.464, 23.597], [9.44, 9.498, 19.984], [0.48, 5.973, 23.66], [6.295, 4.22, 17.901], [5.733, 5.976, 23.654], [7.271, 9.394, 15.534], [9.246, 2.466, 19.94], [6.884, 4.224, 23.22], [2.923, 5.968, 23.608], [3.867, 9.551, 20.132], [0.165, 4.221, 21.848], [9.549, 2.473, 22.127], [3.108, 7.759, 19.532], [2.887, 0.721, 21.649], [5.412, 4.221, 21.838], [2.924, 2.463, 23.613], [7.002, 9.454, 19.249], [9.551, 5.973, 22.123], [1.106, 3.824, 18.838], [0.48, 2.47, 23.664], [8.991, 2.44, 15.97], [5.015, 2.482, 15.547], [6.727, 2.319, 19.408], [9.778, 7.674, 18.146], [5.536, 2.259, 17.519], [0.183, 5.775, 18.419], [4.789, 0.372, 18.138], [0.096, 9.629, 18.236], [5.414, 7.719, 21.829], [4.295, 5.969, 22.134], [2.89, 7.709, 21.649], [8.171, 2.477, 23.592], [8.154, 7.672, 19.421], [6.996, 1.066, 13.992], [2.581, 0.306, 16.445], [1.632, 7.718, 23.234], [1.63, 4.218, 23.24], [8.14, 4.223, 21.635], [1.758, 6.159, 19.568], [5.558, 6.094, 18.299], [8.14, 0.727, 21.635], [6.881, 0.724, 23.218], [9.37, 5.938, 20.035], [3.11, 0.742, 19.171], [8.171, 9.474, 23.585], [2.925, 4.22, 19.436], [1.034, 2.546, 16.298], [7.949, 0.742, 19.492], [2.888, 4.211, 21.656], [0.481, 9.471, 23.661], [4.297, 9.469, 22.126], [6.914, 0.826, 17.079], [1.632, 0.719, 23.236], [1.113, 0.952, 18.78], [0.168, 7.724, 21.84], [7.849, 4.107, 19.461], [5.732, 9.473, 23.648], [8.172, 5.977, 23.587], [1.882, 8.929, 18.551], [8.142, 7.721, 21.632], [6.996, 7.443, 17.684], [6.914, 5.972, 19.764], [5.41, 0.723, 21.833], [10.354, 2.458, 17.854], [6.047, 9.369, 17.352], [4.261, 5.896, 20.004], [9.23, 4.294, 17.983], [9.222, 0.68, 17.917], [3.841, 2.478, 20.064], [4.7, 9.138, 15.798], [8.496, 0.605, 15.333], [1.166, 5.239, 13.332], [5.16, 5.979, 13.214], [4.567, 7.886, 18.176], [3.449, 2.493, 17.678], [5.85, 9.7, 13.978], [10.007, 3.817, 14.697], [7.171, 3.957, 11.001], [6.141, 4.232, 13.16], [4.879, 10.405, 10.282], [1.603, 0.5, 14.159], [4.488, 7.901, 13.716], [2.87, 2.202, 15.587], [1.292, 5.922, 16.73], [5.413, 2.33, 13.448]]}, "structure_after_r2SCAN": {"cell_angstrom": [10.5, 10.5, 29.0], "elements": "O O O O O Si Si O Si Si Si O Si Si O O O Si O Si Si O O Si Si Si O O O O O Si O O O O O O O O Si O O O Si O O O O O O O O Si O O O Si Si O Si Si Si O Si O Si O O O O O Hf O O O Hf O Hf O O O O O O O Hf O O O Hf Hf O O O O Hf O O O O O O Hf Hf O Hf O Hf O O Hf O O Hf Hf O O Hf O Hf O Hf O Hf O Hf O O Hf O Hf O O Hf O O O O O O O Hf Hf O O O O O Zr Hg Hg O O Zr Hg Hg O O O O Zr O Zr", "tags": "10101100000011110010110100110001001100111010000101011100101101001011011021122222121211221221222121211111111222211122211221121112221212122121121111111111111111111111", "positions_angstrom": [[1.159, 7.847, 11.325], [6.463, 9.793, 5.336], [-0.071, 10.039, 15.813], [7.145, 3.904, 5.717], [3.957, 7.981, 10.731], [9.314, 0.704, 9.082], [5.062, 9.721, 6.174], [4.737, 3.018, 6.26], [2.286, 0.317, 6.254], [1.471, 7.931, 7.523], [6.609, 5.971, 8.609], [3.157, 4.156, 7.99], [2.552, 5.599, 16.074], [1.471, 10.148, 15.308], [1.323, 8.49, 9.059], [2.031, 8.692, 14.865], [5.326, 6.929, 8.234], [5.747, 4.28, 6.452], [3.383, 5.239, 17.439], [3.699, 2.698, 7.45], [0.662, 9.124, 10.4], [2.748, 6.152, 12.3], [3.79, 0.089, 5.618], [2.589, 7.071, 10.968], [8.681, 3.822, 6.285], [6.807, 9.943, 8.603], [9.791, 9.826, 9.825], [5.474, 2.353, 11.195], [4.597, 8.189, 6.064], [6.177, 4.528, 8.002], [0.676, 4.201, 8.629], [4.534, 1.487, 10.205], [8.748, 3.639, 7.905], [8.982, 10.395, 5.397], [3.616, 6.731, 15.564], [6.606, 5.959, 10.224], [1.889, 9.407, 6.965], [8.011, 6.479, 7.888], [9.809, 2.081, 9.784], [7.669, 0.71, 9.141], [2.144, 4.589, 9.206], [4.516, 2.015, 8.669], [0.899, 2.288, 12.2], [9.978, 0.842, 7.613], [9.97, 1.032, 5.997], [5.452, 10.163, 7.713], [8.366, 7.775, 5.574], [2.327, 3.883, 10.656], [2.732, 6.909, 7.27], [1.019, 10.273, 11.514], [0.962, 0.732, 5.389], [9.607, 0.583, 13.315], [3.008, 1.468, 10.78], [0.564, 0.773, 12.688], [9.45, 2.54, 5.638], [2.49, 1.681, 7.127], [6.187, 8.898, 12.084], [7.912, 9.303, 5.915], [5.322, 8.922, 10.719], [6.517, 8.73, 9.636], [9.066, 6.73, 6.629], [3.553, 8.174, 14.87], [4.341, 6.862, 6.925], [4.889, 5.607, 6.02], [2.405, 2.65, 11.676], [9.337, 5.275, 5.947], [9.752, 3.611, 9.185], [3.274, 2.922, 13.027], [0.046, 7.358, 6.959], [2.36, 6.125, 9.659], [9.316, 4.554, 10.43], [7.828, 9.237, 7.549], [9.257, 9.666, 21.76], [2.586, 4.416, 15.02], [4.451, 0.569, 13.388], [-0.131, 0.916, 21.481], [6.588, 7.916, 22.851], [5.437, 2.666, 23.291], [3.997, 2.664, 21.771], [2.629, 9.658, 23.233], [9.146, 9.692, 19.622], [0.184, 6.166, 23.296], [6.043, 4.443, 17.538], [5.437, 6.169, 23.291], [7.16, 9.642, 15.452], [8.956, 2.637, 19.501], [6.589, 4.417, 22.856], [2.627, 6.161, 23.244], [3.561, 9.787, 19.733], [-0.13, 4.414, 21.484], [9.254, 2.666, 21.763], [2.789, 7.943, 19.208], [2.592, 0.914, 21.286], [5.117, 4.414, 21.475], [2.628, 2.657, 23.25], [6.72, 9.589, 19.01], [9.255, 6.166, 21.759], [0.803, 4.021, 18.425], [0.185, 2.664, 23.3], [8.69, 2.58, 15.629], [4.84, 2.579, 15.348], [6.423, 2.602, 19.173], [9.478, 7.856, 17.784], [5.154, 2.583, 17.353], [-0.111, 5.963, 18.016], [4.641, 0.575, 17.926], [-0.23, 9.775, 17.922], [5.118, 7.912, 21.465], [4.0, 6.162, 21.77], [2.594, 7.902, 21.285], [7.876, 2.67, 23.228], [7.871, 7.834, 19.109], [6.957, 1.127, 13.748], [2.433, 0.452, 16.32], [1.337, 7.912, 22.87], [1.335, 4.411, 22.876], [7.845, 4.416, 21.272], [1.437, 6.37, 19.186], [5.252, 6.268, 17.983], [7.844, 0.92, 21.271], [6.586, 0.917, 22.854], [9.081, 6.094, 19.649], [2.73, 0.874, 18.668], [7.876, 9.667, 23.221], [2.581, 4.405, 19.147], [0.776, 2.63, 15.907], [7.602, 0.964, 19.149], [2.592, 4.404, 21.292], [0.186, 9.664, 23.298], [4.002, 9.662, 21.762], [6.564, 1.012, 17.146], [1.337, 0.912, 22.872], [0.736, 1.157, 18.442], [-0.127, 7.917, 21.476], [7.591, 4.33, 19.125], [5.437, 9.666, 23.284], [7.877, 6.17, 23.223], [1.592, 9.188, 18.233], [7.847, 7.914, 21.269], [6.714, 7.59, 17.361], [6.601, 6.162, 19.446], [5.115, 0.916, 21.469], [10.035, 2.662, 17.479], [5.809, 9.463, 17.144], [3.94, 6.098, 19.65], [8.94, 4.498, 17.58], [8.886, 0.827, 17.474], [3.558, 2.653, 19.641], [4.544, 9.276, 15.532], [8.504, 0.696, 15.028], [0.899, 5.388, 13.032], [5.011, 6.057, 13.002], [4.284, 8.085, 17.876], [3.118, 2.658, 17.313], [5.785, 9.762, 13.797], [9.684, 3.954, 14.314], [7.569, 4.35, 11.492], [6.136, 4.345, 12.992], [4.905, 10.427, 10.296], [1.595, 0.634, 13.993], [4.353, 8.001, 13.487], [2.658, 2.399, 15.242], [1.069, 6.133, 16.364], [5.37, 2.35, 13.25]]}, "run_times": ["melt and quench of 2 cells with the learned potential PET-MAD, 64 runs (164 atoms): 2,432 to 6,068 s each on 4 vCPUs (AMD EPYC, Intel Xeon).", "r²SCAN relaxation, 117 runs (164 atoms): 139 to 2,108 s each on 16 vCPUs (AMD EPYC, Intel Xeon).", "HSE06 single point, 2 runs (164 atoms): 415 to 482 s each on 16 vCPUs (AMD EPYC)."]}